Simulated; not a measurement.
{"material": "P4/nmm HfSiS(001) on Fm-3m TiC(100)", "family": "joints between two conductors", "design": {"substrate": "TiC", "film": "HfSiS", "fit": 1}, "method": "One abrupt interface between two stoichiometric slabs in vacuum, at 0 K, with the film strained to the substrate. Indices are on the axes of each space group's standard setting. Each crystal was relaxed beforehand in r²SCAN+rVV10 in VASP. The learned potential PET-MAD ranked its faces and endings, and with D3 chose the arrangement, and but for magnetic metals and some other magnets set the film's thinning and inner displacements and each slab's far face, which DFT holds as they are. r²SCAN+rVV10 in our DFT code (PAW, 480 eV, dipole correction) relaxed up to 6 Å on each side of the interface, and the same atoms of each slab alone, for up to three pairs of endings. The values are those of the pair with the highest work of separation less the cost of its two cuts, which is the potential's less what the bare slabs gain in DFT.", "check_against_measurements": {"summary": "The works were compared with published values for 30 pairs. The 6 pairs of solid elements, whose values rest on estimated surface energies, were 0.27 J/m² off (root mean square), but the 24 of a metal on a carbide, nitride or boride, mostly measured as liquid drops and then raised by 28% (the median by which the solid metals' calculated surface energies exceed their liquids' measured surface tensions), were 1.3 J/m² too high on average, and their differences hardly beat predicting none (1.15 against 1.26 J/m²). The work functions of 41 faces, nearly all of elements, were 0.31 eV off, and 0.11 eV too low on average. Works between other compounds, and the distance, are unchecked. About a fifth of the library was added after this comparison: most of its magnets, ordered alloys and semimetals, every crystal of over 24 atoms, and those with Pr, Nd or a noble gas.", "properties": {"work of separation": {"bar": "missed, with an error in a change of 1.18 J/m², against a bar of 0.45 and 1.44 for predicting no change", "least_change_taken_as_resolved": "1.45 J/m²"}, "contact potential": {"bar": "missed, with an error in a change of 0.41 eV, against a bar of 0.30 and 0.82 for predicting no change", "least_change_taken_as_resolved": "0.45 eV"}}}, "warnings": ["Nothing tests how far the two crystals would react in time, or whether this interface could be grown. Other faces, endings or oxygen contents can give very different values."], "caution": "Some of these results are doubtful; see the notes after them.", "substrate": {"formula": "TiC", "space_group": "Fm-3m", "lattice_lengths_A": [4.326, 4.326, 4.326], "face": "(100)", "cells_in_the_ending": 1, "outer_planes_before_relaxing": "TiC, TiC at 2.2 Å", "on_the_relaxed_bare_face": "each element's outermost atom lies at a depth of 0.0 Å for C and 0.1 Å for Ti", "bare_work_function_eV": 4.55}, "film": {"formula": "HfSiS", "space_group": "P4/nmm", "lattice_lengths_A": [3.515, 3.515, 7.999], "face": "(001)", "cells_in_the_ending": 1, "outer_planes_before_relaxing": "S, Hf at 0.9 Å", "on_the_relaxed_bare_face": "each element's outermost atom lies at a depth of 0.0 Å for S, 1.0 Å for Hf and 3.2 Å for Si", "note": "The lattice lengths are the unstrained crystal's, and the bare levels the strained film's.", "bare_work_function_eV": 4.64}, "fit": "4 cells of HfSiS(001) on 5 of TiC(100), with [010] along [01-3], in 46.8 Å² and 108 atoms; the film is strained by −2.7% and −2.7% in the plane and +3.0% along its normal", "values": {"work_of_separation_J_per_m2": 0.46, "shortest_distance_across_A": 3.07, "contact_potential_eV": 0.09}, "standard_errors": {}, "definitions": {"work_of_separation_J_per_m2": "The energy to part the interface into two relaxed slabs, with the film still strained.", "shortest_distance_across_A": "The shortest distance between an atom of the substrate and one of the film.", "contact_potential_eV": "The film's work function less the substrate's, on the bare faces that join."}, "search": ["the learned potential PET-MAD, with D3's dispersion, relaxed 32 placings, and has a work of separation of 0.64 J/m² for this one", "TiC ends, before relaxing and in one cell of its face, in TiC, TiC at 2.2 Å", "HfSiS ends, before relaxing and in one cell of its face, in S, Hf at 0.9 Å"], "other_endings": [], "bonding": "shortest distance across 3.07 Å (S–Ti, the film's atom first); contacts within 1.17 times their covalent radii and 0.7 Å of both atoms' shortest: S–Ti 8.5 per nm² at 3.07–3.08 Å", "structure": {"cell_A": [[3.059, 6.118, 0.0], [-6.118, 3.059, 0.0], [0.0, 0.0, 43.2]], "symbols": "Ti C Ti C Ti C Ti C Ti C Ti C Ti C Ti C Ti C Ti C Ti C Ti C Ti C Ti C Ti C Ti C Ti C Ti C Ti C Ti C Ti C Ti C Ti C Ti C Ti C Ti C Ti C Ti C Ti C Ti C S Hf Si Si Hf S S Hf Si Si Hf S S Hf Si Si Hf S S Hf Si Si Hf S S Hf Si Si Hf S S Hf Si Si Hf S S Hf Si Si Hf S S Hf Si Si Hf S", "substrate_atoms": 60, "positions_from_the_learned_potential_A": [[-1.53, 4.59, 7.67], [-3.06, 3.06, 7.57], [-3.06, 3.06, 9.76], [-1.53, 4.59, 9.74], [-1.53, 4.59, 11.9], [-3.06, 3.06, 11.89], [-3.06, 3.06, 14.06], [-1.53, 4.59, 14.06], [-1.54, 4.59, 16.2], [-3.06, 3.05, 16.23], [-3.04, 3.05, 18.33], [-1.55, 4.57, 18.34], [-1.53, 7.65, 7.67], [-3.06, 6.12, 7.57], [-3.06, 6.12, 9.76], [-1.53, 7.65, 9.74], [-1.53, 7.65, 11.9], [-3.06, 6.12, 11.89], [-3.06, 6.12, 14.06], [-1.53, 7.65, 14.06], [-1.53, 7.65, 16.22], [-3.06, 6.12, 16.23], [-3.08, 6.12, 18.34], [-1.53, 7.64, 18.43], [-4.59, 4.59, 7.67], [3.06, 6.12, 7.57], [-0.0, 0.0, 9.76], [-4.59, 4.59, 9.74], [-4.59, 4.59, 11.9], [3.06, 6.12, 11.89], [-6.12, 3.06, 14.06], [-4.59, 4.59, 14.06], [-4.58, 4.58, 16.2], [-6.11, 3.06, 16.23], [0.01, 0.02, 18.33], [-4.57, 4.61, 18.34], [1.53, 4.59, 7.67], [-0.0, 3.06, 7.57], [-0.0, 3.06, 9.76], [1.53, 4.59, 9.74], [1.53, 4.59, 11.9], [-0.0, 3.06, 11.89], [-0.0, 3.06, 14.05], [1.53, 4.59, 14.06], [1.53, 4.6, 16.2], [0.0, 3.06, 16.21], [0.0, 3.06, 18.24], [1.51, 4.61, 18.34], [-1.53, 1.53, 7.67], [-0.0, 6.12, 7.57], [-0.0, 6.12, 9.76], [-1.53, 1.53, 9.74], [-1.53, 1.53, 11.9], [-0.0, 6.12, 11.89], [-0.0, 6.12, 14.06], [-1.53, 1.53, 14.06], [-1.53, 1.52, 16.2], [-0.01, 6.11, 16.23], [-0.01, 6.09, 18.34], [-1.51, 1.51, 18.34], [1.53, 6.11, 35.63], [-2.29, 2.28, 34.62], [0.01, 6.87, 32.49], [-0.76, 1.51, 32.49], [1.54, 6.1, 30.35], [-2.29, 2.28, 29.4], [1.53, 6.1, 27.38], [-2.29, 2.27, 26.43], [0.0, 6.87, 24.29], [-0.76, 1.51, 24.29], [1.54, 6.1, 22.16], [-2.31, 2.35, 21.15], [0.0, 3.05, 35.63], [-0.76, 5.34, 34.62], [-1.52, 3.81, 32.49], [0.77, 4.57, 32.49], [0.01, 3.04, 30.35], [-0.76, 5.33, 29.4], [0.01, 3.04, 27.38], [-0.76, 5.33, 26.43], [-1.52, 3.81, 24.29], [0.77, 4.57, 24.29], [0.01, 3.04, 22.17], [-0.69, 5.36, 21.15], [-1.52, 7.64, 35.63], [-5.35, 3.81, 34.62], [-3.05, 8.4, 32.49], [-3.82, 3.04, 32.49], [-1.52, 7.63, 30.35], [-5.35, 3.81, 29.4], [-1.52, 7.63, 27.38], [-5.35, 3.8, 26.43], [-3.05, 8.39, 24.29], [-3.82, 3.04, 24.29], [-1.52, 7.63, 22.15], [-5.42, 3.78, 21.15], [-3.05, 4.58, 35.63], [-3.82, 6.87, 34.62], [-4.58, 5.34, 32.49], [-2.29, 6.1, 32.49], [-3.05, 4.57, 30.35], [-3.82, 6.86, 29.4], [-3.05, 4.57, 27.38], [-3.82, 6.86, 26.43], [-4.58, 5.33, 24.29], [-2.29, 6.1, 24.29], [-3.05, 4.57, 22.16], [-3.79, 6.79, 21.15]], "relaxed_positions_A": [[-1.53, 4.59, 7.67], [-3.06, 3.06, 7.57], [-3.06, 3.06, 9.76], [-1.53, 4.59, 9.74], [-1.53, 4.59, 11.9], [-3.06, 3.06, 11.89], [-3.06, 3.06, 14.06], [-1.53, 4.59, 14.06], [-1.54, 4.59, 16.2], [-3.06, 3.05, 16.22], [-3.04, 3.05, 18.32], [-1.54, 4.57, 18.35], [-1.53, 7.65, 7.67], [-3.06, 6.12, 7.57], [-3.06, 6.12, 9.76], [-1.53, 7.65, 9.74], [-1.53, 7.65, 11.9], [-3.06, 6.12, 11.89], [-3.06, 6.12, 14.06], [-1.53, 7.65, 14.06], [-1.53, 7.65, 16.22], [-3.06, 6.12, 16.22], [-3.08, 6.13, 18.33], [-1.53, 7.65, 18.42], [-4.59, 4.59, 7.67], [3.06, 6.12, 7.57], [-0.0, 0.0, 9.76], [-4.59, 4.59, 9.74], [-4.59, 4.59, 11.9], [3.06, 6.12, 11.89], [-6.12, 3.06, 14.06], [-4.59, 4.59, 14.06], [-4.58, 4.58, 16.2], [-6.11, 3.06, 16.22], [0.01, 0.02, 18.32], [-4.58, 4.61, 18.35], [1.53, 4.59, 7.67], [-0.0, 3.06, 7.57], [-0.0, 3.06, 9.76], [1.53, 4.59, 9.74], [1.53, 4.59, 11.9], [-0.0, 3.06, 11.89], [-0.0, 3.06, 14.05], [1.53, 4.59, 14.06], [1.54, 4.6, 16.2], [-0.0, 3.06, 16.2], [-0.0, 3.06, 18.24], [1.51, 4.6, 18.35], [-1.53, 1.53, 7.67], [-0.0, 6.12, 7.57], [-0.0, 6.12, 9.76], [-1.53, 1.53, 9.74], [-1.53, 1.53, 11.9], [-0.0, 6.12, 11.89], [-0.0, 6.12, 14.06], [-1.53, 1.53, 14.06], [-1.54, 1.52, 16.2], [-0.01, 6.12, 16.22], [-0.01, 6.1, 18.32], [-1.51, 1.52, 18.35], [1.53, 6.11, 35.77], [-2.29, 2.29, 34.75], [0.0, 6.87, 32.62], [-0.76, 1.52, 32.62], [1.53, 6.1, 30.48], [-2.29, 2.28, 29.53], [1.53, 6.1, 27.51], [-2.29, 2.28, 26.56], [0.0, 6.87, 24.39], [-0.76, 1.51, 24.4], [1.53, 6.1, 22.25], [-2.31, 2.34, 21.23], [0.0, 3.05, 35.77], [-0.76, 5.35, 34.75], [-1.52, 3.81, 32.62], [0.77, 4.58, 32.62], [0.01, 3.04, 30.48], [-0.76, 5.34, 29.53], [0.0, 3.04, 27.51], [-0.76, 5.34, 26.56], [-1.53, 3.81, 24.4], [0.77, 4.57, 24.4], [0.0, 3.04, 22.26], [-0.7, 5.36, 21.23], [-1.53, 7.64, 35.77], [-5.35, 3.82, 34.75], [-3.05, 8.4, 32.62], [-3.82, 3.05, 32.62], [-1.52, 7.63, 30.48], [-5.35, 3.81, 29.53], [-1.53, 7.63, 27.51], [-5.35, 3.81, 26.56], [-3.05, 8.39, 24.39], [-3.82, 3.04, 24.39], [-1.52, 7.63, 22.23], [-5.41, 3.79, 21.23], [-3.06, 4.58, 35.77], [-3.82, 6.88, 34.75], [-4.58, 5.34, 32.62], [-2.29, 6.11, 32.62], [-3.05, 4.57, 30.48], [-3.82, 6.87, 29.53], [-3.05, 4.57, 27.51], [-3.82, 6.87, 26.56], [-4.58, 5.33, 24.4], [-2.29, 6.1, 24.39], [-3.05, 4.57, 22.25], [-3.8, 6.81, 21.23]], "largest_force_eV_per_A": 0.025}, "notes_on_the_results": {"warnings": ["HfSiS has few states at its Fermi level, which its faces, strain or doping can therefore move, and it's calculated without spin–orbit coupling."]}, "run_times": ["structure search with the learned potential PET-MAD and D3 (108 atoms): 142 s on 16 vCPUs (AMD EPYC).", "r²SCAN+rVV10 relaxation of a slab in our DFT code, 3 runs (48 to 108 atoms): 39 to 133 s each on 16 vCPUs (AMD EPYC, Intel Xeon).", "r²SCAN+rVV10 single point of a slab in our DFT code (108 atoms): 632 s on 60 vCPUs (Intel Xeon).", "r²SCAN+rVV10 single point of a slab in our DFT code, 2 runs (48 to 60 atoms): 197 to 251 s each on 16 vCPUs (Intel Xeon)."]}